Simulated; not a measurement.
{"formula": "MnFe2Ir", "space_group": "I4/mmm", "property": "magnetic ground state among collinear orders", "method": {"name": "r²SCAN", "program": "dft", "known_error": "On metals of V to Ni other than oxides and halides in our tests, it told rightly whether a magnet has a net moment or is an antiferromagnet in 82 of 96, made strong magnets' net moments 14% too large on average, and gave moments to 13 of 22 that have no magnetic order. Its competing phases and elements may have used any of our builds. Put on one zero, their energies agreed within 0.13 meV per atom in nine of ten, but about one magnetic run in fifty ended in another state."}, "notes": ["The moments are spins alone, and a site's is that within a sphere whose radius is about 0.4 of its atom's shortest bond.", "The values with spin–orbit coupling rest on a further run, with no atom moved and the spins started along c. All the others leave it out.", "Moments that are too large can reverse the polarisation's sign, as they do in iron.", "r²SCAN puts the magnetic metals Cr, Fe and Co too low in energy beside many of their compounds, so one that has been made can seem unstable, most of all where that element is among its competing phases.", "In our tests r²SCAN made most magnetic metals' net moments too large, a few by over half. A weak moment can be several times too large, and even a large one may not be real."], "caution": "Some of these results are doubtful; see the notes after them.", "values": {"magnetic_order": "ferrimagnetic", "kind_of_order_is_decided_in_this_method": true, "net_moment_μB_per_formula_unit": 2.39, "magnetisation_T": 0.54, "site_moments_μB": {"Mn": -3.56, "Fe": 2.94, "Ir": 0.33}, "spin_polarisation_at_fermi_level_percent": -36, "with_spin_orbit": {"sizes_of_spin_moments_μB": {"Mn": 3.55, "Fe": 2.94, "Ir": 0.33}, "net_spin_moment_μB_per_formula_unit": 2.4}, "without_it_on_the_same_k_points": {"sizes_of_spin_moments_μB": {"Mn": 3.56, "Fe": 2.95, "Ir": 0.34}, "net_spin_moment_μB_per_formula_unit": 2.4}, "list_of_orders": [{"order": "the ground state's order (spins opposed in none of the Fe–Fe pairs at 2.60 Å, all of the Fe–Mn pairs at 2.65 Å and none of the Fe–Fe pairs at 3.83 Å)", "energy_meV_per_magnetic_atom": -217}, {"order": "spins opposed in none of the Fe–Fe pairs at 2.60 Å, half of the Fe–Mn pairs at 2.65 Å and all of the Fe–Fe pairs at 3.83 Å", "energy_meV_per_magnetic_atom": -97}, {"order": "spins opposed in all of the Fe–Fe pairs at 2.60 Å, half of the Fe–Mn pairs at 2.65 Å and all of the Fe–Fe pairs at 3.83 Å", "energy_meV_per_magnetic_atom": -74}, {"order": "parallel spins", "energy_meV_per_magnetic_atom": 0}]}, "structure": {"cell": {"a": 3.672, "c": 7.669}, "sites": [["Mn", "2a", 0, 0, 0], ["Fe", "4d", 0, 0.5, 0.25], ["Ir", "2b", 0, 0, 0.5]], "relaxed_in": "r²SCAN", "starting_structure": "a calculated one from the Alexandria database"}, "ground_state": {"method": "r²SCAN", "program": "dft", "energy_above_hull_meV_per_atom": 83}, "notes_on_the_results": {"notes": ["By their coarse meshes of k-points, the list's energies can be several meV off.", "The polarisation is averaged over about 0.1 eV, and is negative since it favours the minority spin.", "Spins are parallel out to 2.60 Å, and opposed in all of the Fe–Mn pairs at 2.65 Å and in none of the Fe–Fe pairs at 3.67 Å.", "This is the lowest state found from 16 collinear starts. The list's distances and energies, per Mn or Fe atom, are from rougher runs with fewer k-points, on one structure close to the final one. With the two compared states relaxed and with the full k-points, this state lies 197 meV per Mn or Fe atom below parallel spins. The list leaves out further states, from −58 up."]}}